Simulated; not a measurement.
{"title": "Cl* + H* → HCl(g), at two neighbouring rebonded atoms at a step's foot (Si–Cl and Ge–H) on otherwise H-covered Si(001)-2×1 with rebonded SB steps", "sort": "recombinative desorption", "process": "epitaxy on Si from the vapour, or its doping, pretreatment or contamination", "equation": "Cl* + H* → HCl(g)", "surface": "H-covered Si(001)-2×1 with rebonded SB steps: a strip of the top layer, three dimers long, that repeats every eight surface spacings. The steps cross its dimer rows, and the lower terrace's first atoms are bonded to their edges. Each dangling bond bears H, except at the reacting site. The site is two neighbouring rebonded atoms at a step's foot (Si and Ge), of which the first bears Cl and the second H. In the equation, * marks a group on the surface.", "series": [{"series": "recombinative desorption, as the face changes (reaction: Cl* + H* → HCl(g); crystal: Si; cover of the other sites: H; site's atoms: Si and Ge)", "what_changes": "the face", "here": "(001)-2×1 with rebonded SB steps, at two neighbouring rebonded atoms at a step's foot (Si–Cl and Ge–H)"}, {"series": "recombinative desorption, as the site's atoms change (reaction: Cl* + H* → HCl(g); crystal: Si; face: (001)-2×1 with rebonded SB steps; cover of the other sites: H; site: two neighbouring rebonded atoms at a step's foot)", "what_changes": "the site's atoms", "here": "at two neighbouring rebonded atoms at a step's foot (Si–Cl and Ge–H)"}, {"series": "recombinative desorption, as the reaction changes (crystal: Si; face: (001)-2×1 with rebonded SB steps; cover of the other sites: H; site: two neighbouring rebonded atoms at a step's foot; site's atoms: Si and Ge)", "what_changes": "the reaction", "here": "Cl* + H* → HCl(g), at two neighbouring rebonded atoms at a step's foot (Si–Cl and Ge–H)"}, {"series": "recombinative desorption, as the cover of the other sites changes (reaction: Cl* + H* → HCl(g); crystal: Si; face: (001)-2×1 with rebonded SB steps; at two neighbouring rebonded atoms at a step's foot (Si–Cl and Ge–H))", "what_changes": "the cover of the other sites", "here": "H"}, {"series": "recombinative desorption, as the site changes (reaction: Cl* + H* → HCl(g); crystal: Si; face: (001)-2×1 with rebonded SB steps; cover of the other sites: H; site's atoms: Si and Ge)", "what_changes": "the site", "here": "at two neighbouring rebonded atoms at a step's foot (Si–Cl and Ge–H)"}], "method": {"slab": "The slab has 7 atomic layers, and was built at the bulk's r²SCAN+rVV10 lattice constants. Its lowest two layers are held, as is the underside's ending of H. The top's reconstruction and cover were chosen, and weren't tested against others. For this record DFT relaxed all but the 128 held atoms of the slab's 296 (GeSi₂₀₃H₉₁Cl), in a periodic cell of 15.37 by 30.75 Å at 90° (4.73 nm²) that is 25 Å high.", "dft": "Plane-wave PAW DFT in our DFT code, with a cutoff of 510 eV (around which the plane waves fade out), the single k-point (0.25, 0.25), Gaussian smearing of 0.02 eV and a dipole correction. Each gas is one molecule in a box, at the same cutoff. Structures were converged on r²SCAN+rVV10's own forces, to 0.03 eV/Å unless a doubt says otherwise, by our optimiser, in which a learned potential only chooses the next point. Each energy is then a single point with a search for lower electronic states, magnetic ones included. The values in HSE06-D3(BJ), rev-vdW-DF2 and RPBE are such single points on r²SCAN+rVV10's structures, and not those methods' own minima or saddles. RPBE has no dispersion term, so can put a state that dispersion binds, as it does a large adsorbed molecule, far too high.", "search": "Paths were searched with the potential PET-MAD (PET-MAD-S 1.6, learned from r²SCAN without spin), with D3(BJ) added. From 1 choice of reacting atoms it relaxed 283 poses with the bonds half made, tried to climb from 1 of them to saddles, and drove the bonds from 30 other starts, and found 31 paths, repeats included. 3 of the lowest paths were then tried in DFT. A path, or another reaction altogether, may exist.", "zero_point_terms": "They are harmonic, from the vibrations of 9 atoms at and around the reacting bonds, with all the others held. Each is for r²SCAN+rVV10's own states, and needn't suit a method whose value is between others."}, "known_errors": ["This sort of step missed our check against measurements. Against 6 measured barriers to the desorption of H₂ from Si, Ge and diamond, and of HCl and HBr from Ge, with zero-point terms added and the lowest of our mechanisms for each, r²SCAN+rVV10 was off by 0.33 eV on average (15% of their mean size), and too high in 4. On the same structures the error was 0.34 eV (15%) in HSE06-D3(BJ), 0.43 eV (19%) in rev-vdW-DF2, 0.49 eV (21%) in RPBE. Of 8 differences over 0.3 eV between those cases, r²SCAN+rVV10 had the right sign in 8, and was off by 0.63 eV (39%) on average. Most of the references rest on desorption peaks with an assumed prefactor, and are uncertain by about 15%. The largest misses, on diamond, are each for one mechanism. ", "In 94 random steps of this kind, a second search with two to four times the tries found a path more than 0.1 eV lower, or one with no barrier, in 6, where barriers averaged 1.0 eV. Six slower ones hadn't ended, and neither search can find a mechanism that wasn't among its routes.", "On our structures, mostly of non-metals, VASP's single points repeated 133 of r²SCAN+rVV10's barriers to 0.008 eV on average (1% of their mean size), and 159 reaction energies to 0.012 eV (1%). A finer k-mesh moved such values by under 0.01 eV on average (under 1%), and by 0.17 eV at most.", "Energies are electronic ones, extrapolated to no smearing, with no zero-point, thermal or entropy terms and no spin–orbit coupling. They hold for this slab and coverage, and the slab's size wasn't varied for this case."], "reacting_bonds": {"where_the_product's_search_began": "the two groups join and leave", "bonds_to_form": ["Cl296–H295"], "bonds_to_break": ["Ge24–H295"], "bonds_free_to_break_or_stay": ["Si23–Cl296"]}, "outcome": "No path for this step was found, so the barrier is unknown. One search ended thus: “The path has a hump, at which no saddle was found.” The product is the lowest that a separate search with the potential found, relaxed by DFT.", "values": [{"quantity": "barrier", "definition": "No path was found.", "eV": null}, {"quantity": "reaction energy", "definition": "The energy of the products apart less that of the surface before the step. It's negative where the step releases energy. The surface after is the lowest of 3 relaxed forms.", "eV": {"r²SCAN+rVV10": 2.86, "HSE06-D3(BJ)": 2.86, "rev-vdW-DF2": 2.73, "RPBE": 2.39}, "agreement": "The slab's 3 methods with dispersion agree on the sign, and span 0.13 eV, or 5% of r²SCAN+rVV10's value. RPBE, without dispersion, has the same sign as r²SCAN+rVV10.", "zero_point_term_to_add_eV": {"r²SCAN+rVV10": -0.07}}], "states": {"about": "All of these are r²SCAN+rVV10's, unless a key names another method. An atom's number is its place in the cell, and a bonded neighbour is any atom within about 1.3 times the sum of the covalent radii, which at a saddle can be a mere contact. Energies count from the surface before the step, with any arriving gas far away. Stiff vibrations are the harmonic ones above 1300 cm⁻¹, of the atoms around the reacting bonds alone. Bader's charges are left out where their basins were doubtful, and on a slab with covalent bonds between like atoms, where their signs can mislead. Löwdin's are on another scale, and are too positive by the electrons that their orbitals miss, as their mean shows. Atoms' moments are Hirshfeld's. A slab's gap and edges are those of the whole thin slab at its k-points, surface states and underside included, so they aren't the material's own. Those points omit Γ, so they can overstate even the slab's gap, and serve only to compare states. Where a molecule has no bound empty level, its LUMO is a state of its box. The dipole is the whole cell's, and is positive where its positive end is on top.", "in_order": [{"state": "the surface before the step", "is": "a minimum", "energy_eV": 0.0, "lengths_Å": {"Cl296–H295": 3.8, "Ge24–H295": 1.54, "Si23–Cl296": 2.09}, "stiff_vibrations_per_cm": [2064], "bonded_neighbours_Å": {"Si23": "Cl296 2.09, Si55 2.38, Si54 2.39, Si27 2.51", "Ge24": "H295 1.54, Si55 2.43, Si56 2.44, Si28 2.55", "H295": "Ge24 1.54", "Cl296": "Si23 2.09"}, "loewdin_charges_e": {"Si23": 0.39, "Ge24": 0.05, "H295": -0.01, "Cl296": -0.25, "mean of all atoms": 0.04}, "gap_eV": {"r²SCAN+rVV10": 1.42, "HSE06-D3(BJ)": 1.85}, "band_edges_from_the_vacuum_eV": {"r²SCAN+rVV10": {"highest_filled": -5.33, "lowest_empty": -3.92}, "HSE06-D3(BJ)": {"highest_filled": -5.57, "lowest_empty": -3.72}}, "dipole_e_Å": 0.35}, {"state": "the surface after the step", "is": "a minimum", "bonded_neighbours_Å": {"Si23": "Si55 2.37, Si54 2.38, Si27 2.51", "Ge24": "Si55 2.43, Si56 2.44, Si28 2.58"}, "loewdin_charges_e": {"Si23": 0.04, "Ge24": -0.03, "mean of all atoms": 0.04}, "moments_muB": {"cell": 0.0, "Si23": -0.58, "Ge24": 0.53}, "gap_eV": {"r²SCAN+rVV10": 1.03, "HSE06-D3(BJ)": 1.36}, "band_edges_from_the_vacuum_eV": {"r²SCAN+rVV10": {"highest_filled": -5.07, "lowest_empty": -4.04}, "HSE06-D3(BJ)": {"highest_filled": -5.23, "lowest_empty": -3.88}}, "dipole_e_Å": 0.46}, {"state": "the leaving gas", "is": "a molecule of HCl", "lengths_Å": {"Cl296–H295": 1.28}, "stiff_vibrations_per_cm": [2976], "bonded_neighbours_Å": {"H295": "Cl296 1.28", "Cl296": "H295 1.28"}, "loewdin_charges_e": {"H295": 0.28, "Cl296": -0.19, "mean of all atoms": 0.05}, "homo_lumo_gap_eV": {"r²SCAN+rVV10": 7.77, "HSE06-D3(BJ)": 8.29}}]}, "structures": {"about": "Positions in Å of the reacting groups and the atoms that hold them, with the vacuum along +z. The slab is periodic in its plane, so two bonded atoms may be printed a cell apart. The minima and saddles are r²SCAN+rVV10's.", "the surface before the step": "Si23 7.70 10.64 13.71; Ge24 11.51 10.62 13.78; Si27 7.75 13.15 13.57; Si28 11.47 13.16 13.58; Si54 5.75 9.87 12.55; Si55 9.59 9.84 12.51; Si56 13.48 9.87 12.55; H295 11.49 10.11 15.23; Cl296 7.72 9.94 15.68", "the surface after the step": "Si23 7.69 10.66 13.68; Ge24 11.52 10.62 13.79; Si27 7.75 13.16 13.56; Si28 11.47 13.19 13.58; Si54 5.75 9.87 12.55; Si55 9.59 9.81 12.54; Si56 13.48 9.86 12.55"}, "run_times": ["relaxations with the learned potential PET-MAD and D3(BJ) (296 atoms): 66 s on 8 vCPUs (AMD EPYC).", "search for the step's paths with the learned potential PET-MAD and D3(BJ), 2 runs (296 atoms): 3,262 to 6,058 s each on 16 vCPUs (AMD EPYC).", "r²SCAN+rVV10 relaxation in our DFT code, with the learned potential PET-MAD choosing the steps, 9 runs (294 to 296 atoms): 189 to 1,508 s each on 16 vCPUs (AMD EPYC, Intel Xeon).", "a run of our DFT code that needed more memory, 17 runs (294 to 296 atoms): 157 to 22,416 s each on 16 vCPUs (AMD EPYC, Intel Xeon).", "r²SCAN+rVV10 single point in our DFT code, with a search for lower electronic states, 12 runs (294 to 296 atoms): 224 to 1,373 s each on 32 vCPUs (AMD EPYC, AMD EPYC 9755, Intel Xeon, Intel Xeon 6975P-C).", "r²SCAN+rVV10 search for saddles and their ends in our DFT code, with the learned potential PET-MAD choosing the steps (296 atoms): 49,876 s on 16 vCPUs (Intel Xeon).", "search for the lowest product with the learned potential PET-MAD and D3(BJ) (296 atoms): 250 s on 16 vCPUs (AMD EPYC).", "r²SCAN+rVV10 relaxation of a molecule in our DFT code, with the learned potential PET-MAD choosing the steps (2 atoms): 16 s on 8 vCPUs (Intel Xeon).", "r²SCAN+rVV10 single point of a molecule in our DFT code, with a search for lower electronic states (2 atoms): 16 s on 8 vCPUs (AMD EPYC).", "rev-vdW-DF2 single point of a molecule in our DFT code, with a search for lower electronic states (2 atoms): 12 s on 8 vCPUs (AMD EPYC 9755).", "RPBE single point of a molecule in our DFT code, with a search for lower electronic states (2 atoms): 8 s on 8 vCPUs (AMD EPYC).", "HSE06-D3(BJ) single point of a molecule in our DFT code, with a search for lower electronic states (2 atoms): 14 s on 8 vCPUs (AMD EPYC).", "rev-vdW-DF2 single point in our DFT code, with a search for lower electronic states, 3 runs (294 to 296 atoms): 131 to 518 s each on 32 vCPUs (AMD EPYC, AMD EPYC 9755, Intel Xeon).", "RPBE single point in our DFT code, with a search for lower electronic states, 4 runs (294 to 296 atoms): 196 to 767 s each on 16 vCPUs (AMD EPYC, Intel Xeon).", "HSE06-D3(BJ) single point in our DFT code, with a search for lower electronic states, 3 runs (294 to 296 atoms): 51 to 53 s each on one H100.", "rev-vdW-DF2 single point in our DFT code, with a search for lower electronic states (294 atoms): 1,289 s on 16 vCPUs (Intel Xeon).", "r²SCAN+rVV10 force constants by finite differences in our DFT code, 4 runs (294 to 296 atoms): 1,803 to 16,574 s each on 16 vCPUs (AMD EPYC, Intel Xeon).", "r²SCAN+rVV10 force constants by finite differences in our DFT code (2 atoms): 28 s on 8 vCPUs (AMD EPYC).", "r²SCAN+rVV10 search for saddles and their ends in our DFT code, with the learned potential PET-MAD choosing the steps (296 atoms): 33,868 s on 32 vCPUs (AMD EPYC).", "r²SCAN+rVV10 relaxation in our DFT code, with the learned potential PET-MAD choosing the steps (294 atoms): 1,014 s on 32 vCPUs (Intel Xeon).", "HSE06-D3(BJ) single point in our DFT code, with a search for lower electronic states (294 atoms): 983 s on 32 vCPUs (AMD EPYC)."]}